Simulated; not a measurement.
{"formula": "Nb2Mn3Fe", "space_group": "P6_3/mmc", "property": "plasma frequency and Fermi velocity", "method": {"name": "r²SCAN", "program": "The DFT code and BoltzTraP2 26.3.1", "known_error": "In our tests on 28 metals, its plasma frequencies missed the measured ones by 13% in the median and were mostly too high, most of all in the magnets Fe and FeSn, at 1.7 and 2.6 times the measured."}, "notes": ["BoltzTraP2 interpolated the bands from 1944 irreducible k-points. The sums over the Fermi surface are at 300 K, without spin–orbit coupling, averaged over magnetic domains. The plasma frequency is Drude's, unscreened. All electrons are taken to have one mean free path λ, which isn't calculated. Correlations that make electrons heavier are left out.", "These are the figures of the magnetic order that is given, and can change much with that order.", "The remaining notes are on the crystal's structure and ground state.", "r²SCAN puts the magnetic metals Cr, Fe and Co too low in energy beside many of their compounds, so one that has been made can seem unstable, most of all where that element is among its competing phases.", "r²SCAN can give a metal moments that are too large, or that the real one lacks, and can choose the wrong order."], "caution": "The crystal's structure or ground state is in some doubt; see the notes after the results.", "structure": {"cell": {"a": 4.912, "c": 7.965}, "sites": [["Nb", "4f", "1/3", "2/3", 0.0657], ["Mn", "6h", 0.8304, 0.6608, 0.25], ["Fe", "2a", 0, 0, 0]], "relaxed_in": "r²SCAN", "starting_structure": "a calculated one from the Open Quantum Materials Database"}, "values": {"plasma_frequency_eV": 1.98, "rms_fermi_velocity_1e5_m_per_s": 1.66, "resistivity_times_mean_free_path_1e-16_ohm_m2": 22.6, "lowest_plasma_frequency_eV": 1.84, "highest_plasma_frequency_eV": 2.25, "resistivity_times_mean_free_path_along_best_axis_1e-16_ohm_m2": 17.9, "resistivity_times_mean_free_path_along_worst_axis_1e-16_ohm_m2": 26.0}, "ground_state": {"method": "r²SCAN", "program": "dft", "energy_above_hull_meV_per_atom": 34, "magnetic_order": "antiferromagnetic"}, "notes_on_the_results": {"notes": ["The plasma frequency is 1.84 eV in the ab plane and 2.25 along c, with a root mean square of 1.98. On their own k-mesh, these sums have 0.76 states per eV and atom at the Fermi level.", "The resistivity times λ is 26.0 × 10⁻¹⁶ Ω m² in the ab plane and 17.9 along c, with a harmonic mean of 22.6.", "The remaining notes are on the crystal's structure and ground state.", "A non-collinear magnetic order, of which none was calculated, is likely to be lower.", "In its magnetic order, a distortion strains the crystal by up to 1.3% and shifts atoms by up to 0.04 Å, which is averaged out in the structure that is given."]}, "run_times": {"this_property": ["r²SCAN single point with band energies, 23 runs (24 atoms, 280 k-points, spin-polarised): from 56 s (bands at 52 k-points) to 2.4 min (bands at 248 k-points) on 16 vCPUs (AMD EPYC), summing to 41 min.", "BoltzTraP2, band interpolation and Boltzmann transport, 5 runs (24 atoms): from 5 s (28 bands, 52 irreducible k-points) to 29 s (30 bands, 1,944 irreducible k-points) on 4 vCPUs (AMD EPYC), summing to 54 s.", "Together these used 11 vCPU-hours."]}}